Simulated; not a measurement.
{"formula": "Zr2InN", "space_group": "Cmcm", "property": "relaxed structure and formation energy", "method": {"name": "r²SCAN", "program": "dft", "known_error": "On compounds other than oxides and halides in our tests, it missed measured formation enthalpies by 0.06 eV per atom and volumes by 1.6% on average. Its competing phases and elements may have used any of our builds. Put on one zero, their energies agreed within 0.13 meV per atom in nine of ten, but about one magnetic run in fifty ended in another state."}, "notes": ["A learned potential took the relaxation's first steps, and DFT finished it. No distortion of lower symmetry was looked for, except any that an order of spins or orbitals brings, so the crystal may be unstable against one.", "The hull is built from a list of measured and predicted phases of these elements, in the same method. Most of those were relaxed by a learned potential and then loosely by DFT, which in a few left the potential's cell as it was.", "In our tests the cohesive energies of 22 transition metals missed by 0.4 eV per atom on average, and a compound carries its elements' errors in proportion.", "The states at the Fermi level are averaged over about 0.1 eV.", "A label such as Zr1 counts that element's sites, in the structure's order.", "The formation energy is relative to ω-Zr (lower in r²SCAN than its usual form), tetragonal In and N₂ molecules."], "values": {"formation_energy_eV_per_atom": -1.144, "energy_above_hull_meV_per_atom": 79, "cohesive_energy_eV_per_atom": 5.79, "band_gap_eV": 0.0, "states_at_fermi_level_per_eV_per_atom": 0.56, "unenhanced_sommerfeld_coefficient_mJ_per_K2_per_mol_of_atoms": 1.31, "density_g_per_cm3": 7.5, "volume_Å3_per_atom": 17.23, "magnetic_order": "none", "dimensions_of_bonding": 3, "is_polar": false, "nearest_neighbours_Å": {"Zr–N": 2.24, "In–In": 2.87}, "neighbours": {"Zr1": "2 N at 2.27 Å (92° apart), 6 In (4 at 3.11 and 2 at 3.39 Å) and 7 Zr (1 at 3.12, 2 at 3.26 and 4 at 3.33 Å)", "Zr2": "4 N (2 at 2.24 and 2 at 2.33 Å), 1 In at 3.03 Å and 11 Zr at 3.12 to 3.33 Å", "In": "4 In (2 at 2.87 and 2 at 3.26 Å) and 7 Zr (1 at 3.03, 4 at 3.11 and 2 at 3.39 Å)", "N": "6 Zr (2 at 2.24, 2 at 2.27 and 2 at 2.33 Å) [NZr₆ octahedron]"}, "lowest_mixture_of_other_formulas": [{"formula": "InZr4N3", "space_group": "P6_3/mmc", "share_of_atoms": 0.667, "formation_energy_eV_per_atom": -1.591, "structure_is_from": "OQMD"}, {"formula": "ZrIn", "space_group": "P4/mmm", "share_of_atoms": 0.333, "formation_energy_eV_per_atom": -0.434, "structure_is_from": "the Materials Project"}], "energy_above_that_mixture_meV_per_atom": 61}, "measured": ["Measured on Zr2InN (hexagonal, P63/mmc): density 7.53 g/cm³ (X-ray density).", "Measured on Zr2InN (P63/mmc): density 7.53 g/cm³ (theoretical density from lattice parameters)."], "structure": {"cell": {"a": 3.26, "b": 18.233, "c": 4.639}, "sites": [["Zr", "4c", 0, 0.1165, 0.25], ["Zr", "4c", 0, 0.2877, 0.25], ["In", "4c", 0, 0.4537, 0.25], ["N", "4c", 0, 0.7032, 0.25]], "relaxed_in": "r²SCAN", "before_relaxation": {"source": "a calculated one from the Alexandria database", "space_group": "Cmcm", "cell": {"a": 3.269, "b": 18.27, "c": 4.708}, "sites": [["Zr", "4c", 0, 0.1169, 0.25], ["Zr", "4c", 0, 0.2875, 0.25], ["In", "4c", 0, 0.4533, 0.25], ["N", "4c", 0, 0.7028, 0.25]]}}, "notes_on_the_results": {"notes": ["Through its 2 N, Zr1 shares an edge with 1 Zr, and corners with 8 Zr (Zr–N–Zr 92 to 179°). Through its 4 N, Zr2 shares edges with 5 Zr, and corners with 10 Zr (Zr–N–Zr 93 to 179°). That count leaves out In.", "The crystal lies 79 meV per atom above another structure of this formula, one from the Materials Project in space group P6_3/mmc. That structure has a formation energy of −1.223 eV per atom and 17.5 Å³ per atom, and is listed with 8 atoms in its primitive cell. On its own mesh of k-points, that structure's gap is zero in r²SCAN. The Materials Project or the COD lists a sample in that space group.", "No lower state came from starting with parallel or opposed spins."]}, "run_times": {"relaxation_and_ground_state": ["The learned potential PET-MAD, first guess at the structure, which DFT may not use (8 atoms): 15 s on 4 vCPUs (AMD EPYC).", "r²SCAN single point, 9 runs (8 atoms): from 8 s (288 k-points, light settings) to 24 s (288 k-points, spin-polarised, light settings) on 4 vCPUs (AMD EPYC), summing to 2.7 min.", "r²SCAN single point, 2 runs (16 atoms, 144 k-points, spin-polarised, light settings): 11 to 15 s each on 16 vCPUs (AMD EPYC).", "r²SCAN relaxation, 2 runs (8 atoms): 9 s (640 k-points, 4 steps) and 10 s (336 k-points, 5 steps) on 16 vCPUs (AMD EPYC).", "r²SCAN single point with band energies (8 atoms, 384 k-points, bands at 281 k-points): 8 s on 16 vCPUs (AMD EPYC).", "Together these used 26 vCPU-minutes."]}}